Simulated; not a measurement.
{"material": "amorphous SiO₂/largely crystalline HfO₂ with an oxide layer of 75% Lu and 25% Sn", "family": "dipole layers between amorphous silica and largely crystalline hafnia", "design": {"dopant": "Sn", "codopant": "Lu", "share": 75}, "added_cations_1e14_per_cm2": {"Lu": 5.44, "Sn": 1.81}, "method": "Learned potentials made this structure. NEP89 quenched the two films, and PET-MAD relaxed them, and then, with every mass set to 25 u, melted the middle of the stack at 5000 K, held it at 3200 K for 4.5 ps, cooled it to 1400 K in 9 ps and then to 100 K, and relaxed it. r²SCAN at 500 eV (PAW, Γ point, dipole correction) then relaxed it for up to 12 steps, towards 0.12 eV/Å. Atoms tagged 0 stayed where the potentials put them, and those tagged 2 moved as one body. The undoped stacks' and crystalline oxides' values were calculated beforehand in the DFT code, with the same PAW files. A threshold shift is the vacuum step of a blank, which is the same stack with a layer of HfO₂, less this stack's.", "check_against_measurements": "This method missed its check: for six elements, differences between mean shifts were 0.32 V off, where 0.25 was allowed and predicting no change gives 0.44. That supports a large change's direction, and not its size. The other quantities are unchecked. No measured shift was compared for Lu. No measured shift was compared for Sn.", "limits": "There is no silicon channel, gate metal or fixed charge, and the layer was put at the interface by hand. The potentials have no explicit long-range electrostatics. PET-MAD's energies favour large dipoles more than r²SCAN's do, so it probably exaggerates differences between layers. The slab's free faces can set its gap. The melt's height is fixed by an assumed volume for each oxide, which the added thickness mostly repeats.", "note": "This is one small glass. Its step scatters from glass to glass by 0.6 to 1.2 V, depending on the layer, so only the mean of many is a prediction. A state's shares are as the DFT code divides it among the atoms, and another division would give other shares.", "zero_of_the_shifts": "The blank only adds HfO₂ to HfO₂, which should shift nothing, yet its vacuum step lies 0.26 ± 0.05 V from that of the stack with no layer, for an unknown cause. So the zero of these shifts is unsure by about that much, and those from the blank were mostly more negative than the measured ones.", "threshold_shift_of_all_cells_V": {"mean": -0.332, "standard_error": 0.072, "cells": 120, "mean_from_the_stack_with_no_layer": -0.061}, "r2SCAN": {"vacuum_step_hafnia_less_silica_eV": -2.089, "slab_gap_eV": 4.082, "highest_filled_state_shares": {"O": 0.94, "Si": 0.02, "Hf": 0.01, "Lu": 0.03, "Sn": 0.0}, "lowest_empty_state_shares": {"O": 0.57, "Si": 0.07, "Hf": 0.12, "Lu": 0.04, "Sn": 0.2}, "threshold_shift_V": 0.471, "largest_force_left_eV_per_angstrom": 0.098, "dopants": {"Lu": {"effective_coordination_number": 5.29, "oxygen_bond_angstrom": 2.223, "share_of_its_oxygens_on_Si": 0.55, "share_of_its_oxygens_on_Hf": 0.55}, "Sn": {"effective_coordination_number": 5.23, "oxygen_bond_angstrom": 2.021, "share_of_its_oxygens_on_Si": 0.45, "share_of_its_oxygens_on_Hf": 0.55}}, "Si_O_Si_bridges": 38, "oxygens_on_one_Si": 20, "O_O_bonds": 0}, "structure_from_the_learned_potentials": {"cell_angstrom": [10.5, 10.5, 29.0], "elements": "O O O O Si O Si O O O O O Si O O Si Si Si O Si Si O O O Si O Si O O Si O O O Si O O O O O Si Si O O Si O O O O O Si Si O O O O O O Si Si O Si O O O Si Si O O Si O O Si O O Hf Hf O O O O O O O O O Hf Hf O Hf O Hf Hf Hf Hf O O Hf O Hf O O O O O O O O Hf Hf O Hf Hf Hf O O O Hf O O O O O O Hf O Hf O O O O O O Hf Hf O O O Hf O O O O Hf Hf O O O Lu Lu O O O Lu O O O O O O Lu Lu Lu O Sn Sn", "tags": "101100001101111010111001000011101101111100010001011101000000111001010010112112121122211212111222212212111212222211222221211211111212212111122212111111111111111111111", "positions_angstrom": [[5.493, 6.55, 10.459], [8.443, 6.073, 7.953], [9.073, 5.923, 12.922], [5.884, 0.908, 12.27], [9.724, 2.888, 8.434], [2.887, 0.908, 8.139], [4.263, 3.494, 7.106], [10.034, 6.24, 5.943], [3.3, 7.904, 10.571], [0.756, 9.29, 10.239], [4.219, 4.968, 6.44], [9.578, 6.489, 10.394], [3.485, 1.801, 9.374], [7.179, 7.516, 15.236], [4.017, 3.84, 12.935], [7.697, 0.242, 5.964], [2.915, 9.297, 14.777], [8.454, 5.959, 6.32], [6.667, 2.201, 10.199], [4.862, 5.089, 13.519], [0.714, 2.274, 14.395], [3.634, 6.554, 8.301], [2.22, 6.694, 6.137], [8.285, 2.845, 12.267], [1.938, 1.7, 7.052], [7.77, 4.581, 5.73], [6.352, 8.117, 6.224], [4.83, 7.526, 6.079], [6.962, 7.752, 12.52], [6.027, 0.783, 10.653], [7.802, 4.525, 10.18], [3.028, 2.708, 6.35], [8.897, 8.78, 9.065], [8.89, 5.443, 9.366], [8.655, 2.882, 7.247], [9.161, 2.164, 9.781], [7.168, 9.847, 14.142], [4.155, 6.765, 17.844], [0.452, 6.537, 14.954], [8.011, 2.958, 10.678], [7.491, 9.409, 8.607], [9.236, 10.458, 5.52], [0.541, 7.594, 8.038], [10.204, 6.034, 11.822], [6.641, 9.567, 5.492], [3.904, 3.24, 8.699], [10.012, 4.357, 9.069], [6.797, 10.004, 9.984], [6.643, 8.289, 7.806], [3.864, 6.552, 9.936], [7.64, 8.362, 13.901], [3.153, 5.247, 10.568], [7.672, 0.173, 7.598], [0.654, 7.306, 12.375], [0.144, 10.117, 7.805], [0.609, 8.67, 5.637], [5.844, 3.1, 6.936], [0.024, 8.908, 8.886], [0.727, 7.261, 6.437], [7.322, 1.73, 5.412], [0.232, 7.72, 13.949], [2.59, 2.185, 10.682], [4.498, 6.586, 12.908], [1.306, 0.767, 5.88], [0.179, 10.134, 6.175], [5.919, 6.631, 12.013], [0.671, 2.4, 7.853], [0.577, 4.687, 11.771], [3.73, 6.478, 6.704], [7.495, 7.1, 5.678], [4.552, 0.77, 9.994], [7.357, 3.101, 6.318], [4.651, 5.166, 19.819], [7.667, 0.112, 18.948], [7.228, 6.956, 23.16], [0.698, 3.592, 19.474], [2.711, 10.212, 16.093], [8.376, 1.706, 23.588], [7.976, 7.381, 18.653], [8.702, 3.458, 21.775], [6.413, 5.756, 17.477], [6.952, 2.744, 14.762], [3.126, 5.203, 23.586], [0.728, 3.454, 21.582], [0.689, 8.706, 23.541], [5.774, 0.015, 19.397], [0.767, 10.186, 19.344], [8.377, 8.704, 23.588], [8.434, 5.412, 18.089], [5.976, 3.458, 21.575], [3.011, 1.629, 17.048], [6.111, 2.14, 16.457], [0.568, 6.942, 19.419], [7.228, 3.456, 23.162], [3.132, 8.71, 23.584], [5.935, 8.708, 23.529], [4.568, 8.708, 22.055], [2.338, 3.0, 18.513], [9.819, 8.707, 22.066], [3.131, 1.707, 23.584], [7.299, 2.872, 18.133], [3.447, 3.456, 21.767], [5.938, 8.53, 17.581], [1.807, 8.384, 18.789], [10.02, 10.363, 17.771], [3.452, 6.957, 21.775], [5.068, 1.78, 20.0], [4.567, 1.708, 22.054], [7.231, 10.455, 23.161], [0.687, 1.708, 23.543], [9.819, 1.707, 22.067], [1.981, 3.455, 23.165], [8.955, 1.587, 18.003], [3.389, 10.032, 13.395], [8.7, 6.96, 21.77], [5.931, 5.207, 23.532], [1.981, 6.956, 23.166], [5.978, 6.955, 21.573], [0.73, 6.959, 21.581], [9.975, 3.466, 17.827], [3.451, 10.459, 21.768], [8.636, 5.002, 16.099], [4.86, 8.729, 19.861], [1.986, 10.456, 23.166], [10.1, 1.169, 14.085], [5.998, 6.904, 19.209], [1.904, 2.427, 13.237], [10.227, 1.669, 19.796], [7.204, 5.131, 19.749], [0.683, 5.211, 23.533], [1.49, 2.108, 15.836], [8.373, 5.209, 23.584], [4.565, 5.206, 22.057], [5.934, 3.6, 19.464], [5.935, 1.709, 23.528], [6.37, 5.16, 12.771], [9.88, 5.173, 19.932], [0.286, 4.982, 16.107], [10.27, 6.341, 17.668], [8.704, 10.456, 21.775], [0.73, 10.455, 21.586], [5.979, 10.456, 21.575], [5.451, 6.898, 16.104], [9.815, 5.21, 22.06], [1.888, 5.364, 19.462], [5.006, 0.611, 17.595], [9.294, 8.446, 13.943], [2.076, 8.925, 11.729], [8.018, 9.12, 17.337], [2.509, 0.34, 18.582], [10.072, 8.662, 20.002], [7.807, 0.884, 16.457], [4.107, 1.566, 13.355], [2.19, 4.928, 16.555], [5.016, 5.199, 15.101], [1.462, 8.782, 14.152], [3.877, 8.15, 15.46], [4.382, 1.855, 15.406], [4.748, 3.388, 17.667], [3.577, 8.968, 17.734], [8.026, 1.175, 13.745], [8.242, 4.392, 14.021], [10.382, 3.705, 14.543], [2.321, 3.857, 11.693], [3.338, 4.888, 18.135]]}, "structure_after_r2SCAN": {"cell_angstrom": [10.5, 10.5, 29.0], "elements": "O O O O Si O Si O O O O O Si O O Si Si Si O Si Si O O O Si O Si O O Si O O O Si O O O O O Si Si O O Si O O O O O Si Si O O O O O O Si Si O Si O O O Si Si O O Si O O Si O O Hf Hf O O O O O O O O O Hf Hf O Hf O Hf Hf Hf Hf O O Hf O Hf O O O O O O O O Hf Hf O Hf Hf Hf O O O Hf O O O O O O Hf O Hf O O O O O O Hf Hf O O O Hf O O O O Hf Hf O O O Lu Lu O O O Lu O O O O O O Lu Lu Lu O Sn Sn", "tags": "101100001101111010111001000011101101111100010001011101000000111001010010112112121122211212111222212212111212222211222221211211111212212111122212111111111111111111111", "positions_angstrom": [[5.35, 6.471, 10.423], [8.443, 6.073, 7.953], [8.83, 5.91, 12.859], [5.946, 0.691, 12.284], [9.724, 2.888, 8.434], [2.887, 0.908, 8.139], [4.263, 3.494, 7.106], [10.034, 6.24, 5.943], [3.242, 7.912, 10.54], [0.713, 9.328, 10.236], [4.219, 4.968, 6.44], [9.415, 6.481, 10.368], [3.391, 1.835, 9.38], [6.876, 7.18, 15.042], [3.849, 3.775, 12.704], [7.697, 0.242, 5.964], [2.656, 9.307, 14.64], [8.454, 5.959, 6.32], [6.593, 2.102, 10.152], [4.654, 4.996, 13.386], [0.453, 2.194, 14.21], [3.634, 6.554, 8.301], [2.22, 6.694, 6.137], [8.143, 2.736, 12.205], [1.938, 1.7, 7.052], [7.77, 4.581, 5.73], [6.352, 8.117, 6.224], [4.83, 7.526, 6.079], [6.713, 7.81, 12.455], [5.955, 0.707, 10.655], [7.736, 4.43, 10.104], [3.028, 2.708, 6.35], [8.892, 8.81, 9.101], [8.828, 5.389, 9.343], [8.655, 2.882, 7.247], [9.134, 2.13, 9.75], [7.035, 9.615, 14.536], [3.76, 6.698, 17.612], [0.252, 6.524, 14.862], [7.94, 2.867, 10.612], [7.491, 9.409, 8.607], [9.236, 10.458, 5.52], [0.541, 7.594, 8.038], [9.998, 6.009, 11.796], [6.641, 9.567, 5.492], [3.904, 3.24, 8.699], [10.012, 4.357, 9.069], [6.65, 9.944, 9.919], [6.643, 8.289, 7.806], [3.734, 6.528, 9.918], [7.424, 8.191, 13.891], [2.903, 5.28, 10.523], [7.672, 0.173, 7.598], [0.464, 7.269, 12.314], [0.144, 10.117, 7.805], [0.609, 8.67, 5.637], [5.844, 3.1, 6.936], [0.024, 8.908, 8.886], [0.727, 7.261, 6.437], [7.322, 1.73, 5.412], [0.024, 7.702, 13.862], [2.29, 2.24, 10.489], [4.31, 6.543, 12.876], [1.306, 0.767, 5.88], [0.179, 10.134, 6.175], [5.725, 6.624, 11.97], [0.671, 2.4, 7.853], [0.35, 4.655, 11.764], [3.73, 6.478, 6.704], [7.495, 7.1, 5.678], [4.379, 0.878, 10.256], [7.357, 3.101, 6.318], [4.242, 5.124, 19.59], [7.262, 0.104, 18.586], [6.799, 6.914, 22.892], [0.311, 3.543, 19.231], [2.442, 10.193, 15.952], [7.946, 1.664, 23.32], [7.583, 7.343, 18.321], [8.273, 3.415, 21.507], [5.995, 5.652, 17.281], [6.432, 2.699, 14.387], [2.696, 5.16, 23.317], [0.299, 3.411, 21.314], [0.26, 8.663, 23.272], [5.404, 0.015, 19.13], [0.35, 10.136, 19.064], [7.948, 8.662, 23.32], [8.028, 5.347, 17.843], [5.547, 3.416, 21.307], [2.68, 1.6, 16.889], [5.722, 2.255, 16.198], [0.118, 6.904, 19.148], [6.799, 3.414, 22.893], [2.702, 8.667, 23.316], [5.506, 8.665, 23.261], [4.138, 8.666, 21.787], [1.994, 2.947, 18.374], [9.39, 8.664, 21.798], [2.701, 1.664, 23.316], [6.975, 2.915, 17.933], [3.018, 3.414, 21.499], [5.542, 8.444, 17.261], [1.353, 8.325, 18.49], [9.646, 10.354, 17.474], [3.022, 6.914, 21.507], [4.682, 1.757, 19.741], [4.138, 1.666, 21.786], [6.802, 10.413, 22.893], [0.257, 1.665, 23.275], [9.39, 1.665, 21.799], [1.552, 3.412, 22.897], [8.6, 1.578, 17.721], [3.215, 10.041, 13.297], [8.271, 6.917, 21.502], [5.501, 5.165, 23.264], [1.552, 6.914, 22.897], [5.548, 6.912, 21.305], [0.3, 6.917, 21.313], [9.681, 3.395, 17.558], [3.021, 10.417, 21.5], [8.276, 4.823, 15.886], [4.471, 8.713, 19.568], [1.556, 10.414, 22.898], [9.848, 1.072, 13.905], [5.634, 6.871, 18.962], [1.695, 2.387, 13.111], [9.812, 1.625, 19.545], [6.802, 5.149, 19.551], [0.254, 5.168, 23.265], [1.156, 2.032, 15.687], [7.944, 5.167, 23.316], [4.135, 5.164, 21.789], [5.566, 3.588, 19.222], [5.506, 1.667, 23.26], [6.172, 5.138, 12.671], [9.457, 5.112, 19.666], [-0.052, 4.89, 15.903], [9.862, 6.259, 17.41], [8.274, 10.414, 21.507], [0.3, 10.413, 21.317], [5.549, 10.413, 21.307], [5.062, 6.796, 15.881], [9.386, 5.167, 21.792], [1.462, 5.344, 19.217], [4.715, 0.637, 17.339], [9.058, 8.368, 13.857], [1.972, 8.872, 11.714], [7.553, 9.12, 16.914], [2.144, 0.274, 18.404], [9.645, 8.632, 19.736], [7.494, 1.09, 16.108], [4.012, 1.555, 13.171], [1.843, 4.785, 16.348], [4.69, 5.017, 14.973], [1.198, 8.828, 14.032], [3.532, 8.082, 15.261], [4.005, 1.842, 15.215], [4.363, 3.365, 17.453], [3.187, 8.872, 17.553], [7.732, 1.023, 13.739], [7.971, 4.276, 13.804], [10.105, 3.62, 14.338], [2.078, 3.834, 11.589], [2.943, 4.845, 17.944]]}, "run_times": ["melt and quench of 2 cells with the learned potential PET-MAD, 64 runs (165 atoms): 3,863 to 7,156 s each on 4 vCPUs (AMD EPYC).", "r²SCAN relaxation, 128 runs (165 atoms): 141 to 1,082 s each on 16 vCPUs (AMD EPYC, Intel Xeon).", "HSE06 single point, 4 runs (165 atoms): 471 to 678 s each on 16 vCPUs (AMD EPYC)."]}